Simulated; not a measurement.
{"formula": "Ti2NbC", "space_group": "C2/m", "property": "phonon spectrum", "method": {"name": "harmonic phonons by finite displacements in r²SCAN", "program": "The DFT code for the forces and phonopy 4.13 for the interpolation, with our own scripts for the force constants and sums", "known_error": "In our tests on crystals that r²SCAN makes metals without moments, the entropy at 298 K was typically 2% from the measured one and at worst 13% too low (13 crystals), the highest optical frequency at Γ, without any longitudinal shift, typically 4% and at worst 14% (14), and the zone's boundary wasn't tested."}, "notes": ["The force constants are from frozen waves at 14 distinct wavevectors, on a superlattice that is at least 11 Å across. The softest waves were calculated again with more k-points.", "The electrons are smeared by 0.15 eV, which weakens any anomaly that comes from the Fermi surface.", "The sums over the modes are given whether or not the crystal survives to each temperature, and leave out anharmonicity, thermal expansion and the electrons' part.", "The k-points can move a metal's low modes far: in our tests a denser mesh raised one by half in one metal, and made a large imaginary one real in another.", "An instability that the Fermi surface causes between the calculated wavevectors could be missed, as could a weak one to a uniform strain.", "The Debye temperature is that of a Debye spectrum with the same mean frequency, and can lie far from the usual one, which rests on the sound waves.", "The dispersion's lines are in the reciprocal axes of the conventional cell, and run from Γ up to the wave that doubles the primitive cell. A point with * is interpolated, which is least sure for the lowest branches, and can make a real mode imaginary.", "Wavevectors q are in the reciprocal axes of the conventional cell."], "structure": {"cell": {"a": 5.129, "b": 3.058, "c": 7.514, "beta": 104.07}, "sites": [["Ti", "4i", 0.3917, 0, 0.663], ["Nb", "2a", 0, 0, 0], ["C", "2c", 0, 0, 0.5]], "relaxed_in": "r²SCAN", "starting_structure": "a calculated one from the Alexandria database"}, "values": {"has_imaginary_modes": false, "highest_frequency_cm-1": 712, "optical_frequencies_at_gamma_cm-1": [61, 117, 193, 240, 251, 341, 545, 628, 644], "frequencies_at_zone_boundary_cm-1": {"q = (0, 0, 1/2)": [39, 39, 43, 79, 134, 152, 248, 252, 343, 559, 629, 646], "q = (1/2, 1/2, 1/2)": [97, 156, 162, 232, 245, 253, 260, 308, 338, 564, 636, 684], "q = (1/2, 1/2, 0)": [99, 154, 158, 222, 242, 248, 257, 310, 351, 564, 637, 688], "q = (1, 0, 0)": [136, 167, 190, 252, 257, 263, 271, 305, 364, 550, 640, 712], "q = (1, 0, 1/2)": [140, 177, 192, 248, 267, 271, 272, 301, 365, 566, 638, 712]}, "dispersion_cm-1": {"(ζ, 0, 0)": {"ζ = 0": [0, 0, 0, 61, 117, 193, 240, 251, 341, 545, 628, 644], "ζ = 1/4*": [39, 53, 68, 134, 142, 196, 245, 261, 339, 555, 629, 643], "ζ = 1/2": [89, 103, 120, 186, 205, 240, 260, 284, 335, 566, 631, 656], "ζ = 3/4*": [122, 153, 169, 225, 236, 271, 274, 302, 350, 558, 636, 691], "ζ = 1": [136, 167, 190, 252, 257, 263, 271, 305, 364, 550, 640, 712]}, "(0, ζ, 0)": {"ζ = 0": [0, 0, 0, 61, 117, 193, 240, 251, 341, 545, 628, 644], "ζ = 1/4*": [25, 82, 98, 150, 192, 209, 258, 261, 342, 564, 628, 652], "ζ = 1/2": [119, 138, 160, 212, 242, 259, 281, 296, 336, 565, 651, 667], "ζ = 3/4*": [143, 157, 178, 250, 255, 258, 297, 300, 353, 557, 646, 695], "ζ = 1": [136, 167, 190, 252, 257, 263, 271, 305, 364, 550, 640, 712]}, "(0, 0, ζ)": {"ζ = 0": [0, 0, 0, 61, 117, 193, 240, 251, 341, 545, 628, 644], "ζ = 1/8*": [11, 11, 40, 60, 112, 190, 242, 251, 341, 547, 628, 644], "ζ = 1/4*": [21, 23, 55, 78, 100, 182, 246, 250, 342, 552, 628, 645], "ζ = 3/8*": [31, 34, 49, 86, 112, 167, 249, 250, 343, 557, 629, 646], "ζ = 1/2": [39, 39, 43, 79, 134, 152, 248, 252, 343, 559, 629, 646]}}, "density_of_states": {"bin_width_cm-1": 40, "percent_of_modes": [1, 4, 7, 12, 8, 8, 18, 8, 8, 0, 0, 0, 0, 1, 7, 6, 7, 3]}, "mean_frequency_cm-1": 316, "mean_frequency_by_element_cm-1": {"Ti": 269, "Nb": 130, "C": 597}, "debye_temperature_of_the_mean_frequency_K": 607, "widest_gap_cm-1": 180, "branch_groups": [{"branches": 8, "range_cm-1": [0, 311], "kinetic_energy_percent": {"Ti": 60, "Nb": 37}}, {"branches": 1, "range_cm-1": [328, 365], "kinetic_energy_percent": {"Ti": 99}}, {"branches": 1, "range_cm-1": [545, 577], "kinetic_energy_percent": {"C": 91}}, {"branches": 2, "range_cm-1": [625, 712], "kinetic_energy_percent": {"C": 95}}], "zero_point_energy_meV_per_atom": 58.8, "vibrational_free_energy_meV_per_atom": {"50 K": 59, "100 K": 57, "200 K": 46, "298 K": 27, "600 K": -69, "1000 K": -253}, "vibrational_entropy_J_per_K_mol_atoms": {"50 K": 1.6, "100 K": 5.9, "200 K": 14.9, "298 K": 22.3, "600 K": 37.7, "1000 K": 49.9}, "isochoric_heat_capacity_J_per_K_mol_atoms": {"50 K": 3.4, "100 K": 9.4, "200 K": 16.6, "298 K": 20.0, "600 K": 23.4, "1000 K": 24.4}, "isochoric_specific_heat_at_298_K_J_per_g_K": 0.399, "mean_on_site_force_constant_N_per_m": {"Ti": 227, "Nb": 105, "C": 262}, "rms_displacement_along_one_axis_at_298_K_Å": {"Ti": 0.067, "Nb": 0.099, "C": 0.071}, "rms_displacement_along_one_axis_at_0_K_Å": {"Ti": 0.039, "Nb": 0.041, "C": 0.052}, "rms_displacement_by_axis_at_298_K_Å": {"Ti": {"a": 0.064, "b": 0.064, "c": 0.071}, "Nb": {"a": 0.124, "b": 0.094, "c": 0.075}, "C": {"a": 0.065, "b": 0.065, "c": 0.08}}}, "ground_state": {"method": "r²SCAN", "program": "dft", "energy_above_hull_meV_per_atom": 80, "magnetic_order": "none"}, "notes_on_the_results": {"notes": ["The zone's boundary is listed only where a wave doubles the cell. The softest mode there has 89% of its kinetic energy on Ti and 11% on C, and moves the atoms mostly along a."]}, "run_times": {"this_property": ["r²SCAN single point (4 atoms, 2,560 k-points): 56 s on 4 vCPUs (Intel Xeon).", "r²SCAN single point, 85 runs: from 23 s (4 atoms, 2,560 k-points) to 2.9 min (16 atoms, 640 k-points) on 16 vCPUs, summing to 1.8 h.", "phonopy, phonon spectrum and thermal properties from given force constants (4 atoms): 1 s on 4 vCPUs (AMD EPYC).", "phonopy, phonon density of states from given force constants (4 atoms): 1 s on 4 vCPUs (AMD EPYC).", "phonopy, phonon dispersion from given force constants (4 atoms): 1 s on 4 vCPUs (AMD EPYC).", "Together these used 29 vCPU-hours."]}}